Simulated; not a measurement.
{"formula": "Y2Cu3Zn4Al", "space_group": "P-4m2", "property": "relaxed structure and formation energy", "method": {"name": "r²SCAN", "program": "dft", "known_error": "On alloys and other crystals with few anions or none in our tests, it missed measured formation enthalpies by 0.05 eV per atom and volumes by 1.5% on average. Its competing phases and elements may have used any of our builds. Put on one zero, their energies agreed within 0.13 meV per atom in nine of ten, but about one magnetic run in fifty ended in another state."}, "notes": ["A learned potential took the relaxation's first steps, and DFT finished it. No distortion of lower symmetry was looked for, except any that an order of spins or orbitals brings, so the crystal may be unstable against one.", "The hull is built from a list of measured and predicted phases of these elements, in the same method. Most of those were relaxed by a learned potential and then loosely by DFT, which in a few left the potential's cell as it was.", "In our tests the cohesive energies of 22 transition metals missed by 0.4 eV per atom on average, and a compound carries its elements' errors in proportion.", "The states at the Fermi level are averaged over about 0.1 eV.", "A label such as Cu1 counts that element's sites, in the structure's order.", "The formation energy is relative to hcp Y (ferromagnetic in r²SCAN, unlike the real metal; the moments lower that metal by about 40 meV per Y atom), fcc Cu, hcp Zn and fcc Al.", "Our list of phases has no other structure of this formula, so none was compared."], "structure": {"cell": {"a": 3.977, "c": 10.744}, "sites": [["Y", "2g", 0, 0.5, 0.2541], ["Cu", "1a", 0, 0, 0], ["Cu", "2g", 0, 0.5, 0.6357], ["Zn", "1c", 0.5, 0.5, 0.5], ["Zn", "1d", 0, 0, 0.5], ["Zn", "2g", 0, 0.5, 0.8583], ["Al", "1b", 0.5, 0.5, 0]], "relaxed_in": "r²SCAN", "before_relaxation": {"source": "a calculated one from the Alexandria database", "space_group": "P-4m2", "cell": {"a": 3.965, "c": 11.119}, "sites": [["Y", "2g", 0, 0.5, 0.2544], ["Cu", "1a", 0, 0, 0], ["Cu", "2g", 0, 0.5, 0.6395], ["Zn", "1c", 0.5, 0.5, 0.5], ["Zn", "1d", 0, 0, 0.5], ["Zn", "2g", 0, 0.5, 0.857], ["Al", "1b", 0.5, 0.5, 0]]}}, "values": {"formation_energy_eV_per_atom": -0.32, "energy_above_hull_meV_per_atom": 77, "cohesive_energy_eV_per_atom": 3.26, "band_gap_eV": 0.0, "states_at_fermi_level_per_eV_per_atom": 0.5, "unenhanced_sommerfeld_coefficient_mJ_per_K2_per_mol_of_atoms": 1.18, "density_g_per_cm3": 6.42, "volume_Å3_per_atom": 16.99, "magnetic_order": "none", "dimensions_of_bonding": 3, "is_polar": false, "nearest_neighbours_Å": {"Cu–Zn": 2.39, "Zn–Al": 2.5, "Y–Cu": 3.05}, "neighbours": {"Y": "6 Cu (4 at 3.05 and 2 at 3.38 Å), 8 Zn (4 at 3.06 and 4 at 3.31 Å) and 2 Al at 3.38 Å", "Cu1": "4 Zn at 2.50 Å, 4 Al at 2.81 Å and 4 Y at 3.38 Å [distorted cuboctahedron]", "Cu2": "5 Zn (1 at 2.39 and 4 at 2.47 Å) and 4 Y at 3.05 Å", "Zn1 and Zn2": "4 Cu at 2.47 Å, 4 Zn at 2.81 Å and 4 Y at 3.31 Å [distorted cuboctahedron]", "Zn3": "3 Cu (1 at 2.39 and 2 at 2.50 Å), 2 Al at 2.50 Å and 4 Y at 3.06 Å", "Al": "4 Zn at 2.50 Å, 4 Cu at 2.81 Å and 4 Y at 3.38 Å [distorted cuboctahedron]"}, "shortest_distances_of_other_pairs_Å": {"Y–Y": 3.98, "Cu–Cu": 3.98, "Al–Al": 3.98}, "lowest_mixture_of_other_formulas": [{"formula": "YCu2Zn3", "space_group": "P6/mmm", "share_of_atoms": 0.533, "formation_energy_eV_per_atom": -0.342, "structure_is_by_analogy": true}, {"formula": "YZn2", "space_group": "Imma", "share_of_atoms": 0.2, "formation_energy_eV_per_atom": -0.453, "structure_is_by_analogy": true}, {"formula": "Y2Cu5Al5", "space_group": "Pmmm", "share_of_atoms": 0.133, "formation_energy_eV_per_atom": -0.481, "structure_is_from": "Alexandria"}, {"formula": "YCu3Al2", "space_group": "Cmmm", "share_of_atoms": 0.133, "formation_energy_eV_per_atom": -0.445, "structure_is_by_analogy": true}], "energy_above_that_mixture_meV_per_atom": 77}, "notes_on_the_results": {"notes": ["No lower state came from starting with parallel or opposed spins."]}, "run_times": {"relaxation_and_ground_state": ["The learned potential PET-MAD, first guess at the structure, which DFT may not use (10 atoms): 12 s on 4 vCPUs (AMD EPYC).", "r²SCAN single point, 11 runs: from 10 s (10 atoms, 196 k-points, light settings) to 48 s (20 atoms, 98 k-points, spin-polarised, light settings) on 4 vCPUs (AMD EPYC), summing to 4.1 min.", "r²SCAN single point, 2 runs (20 atoms, spin-polarised, light settings): 19 s (100 k-points) and 32 s (128 k-points) on 16 vCPUs (AMD EPYC).", "r²SCAN relaxation, 2 runs (10 atoms): 15 s (256 k-points, 6 steps) and 16 s (486 k-points, 5 steps) on 16 vCPUs (AMD EPYC).", "r²SCAN single point with band energies (10 atoms, 256 k-points, bands at 126 k-points): 13 s on 16 vCPUs (AMD EPYC).", "Together these used 42 vCPU-minutes."]}}